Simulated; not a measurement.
{"formula": "YP5", "space_group": "P2_1/m", "property": "point defect", "of": {"defect": "As on P's site", "site": ["P", "2e", 0.2809, 0.25, 0.8936]}, "method": {"name": "HSE06 supercell at one k-point, with the atoms held where r²SCAN left them after a search in PBEsol, and corrected for its size", "program": "VASP 6.6.1, with our DFT code for the band gap and the permittivities, and pydefect 0.10.1 for the correction", "known_error": "This sort of defect wasn't checked systematically, but donors' levels deeper than 0.1 eV were 0.3 eV from measured ones on average, and anion vacancies' 0.5 eV."}, "notes": ["VASP then ran HSE06 on one of the defect's structures and on the perfect cell, with the atoms held. Those are the states that were stable in r²SCAN or might become so, and the hybrid hasn't tested any other charge. The valence-band top is the perfect cell's highest level, moved by r²SCAN's step from its k-point to the true top, and the gap of 0.7 eV is HSE06's by our DFT code.", "An electron that might trap itself beside it wasn't sought. Only the nearest neighbours are listed, so longer bonds may be left out."], "caution": "The crystal's structure or ground state is in some doubt; see the notes after the results.", "values": {"host_band_gap_eV": 0.71, "stable_charges": [0], "transition_levels": []}, "structure": {"cell": {"a": 4.97, "b": 9.419, "c": 5.367, "beta": 102.24}, "sites": [["Y", "2e", 0.003, 0.25, 0.3475], ["P", "2e", 0.2809, 0.25, 0.8936], ["P", "4f", 0.2881, 0.5287, 0.4035], ["P", "4f", 0.3847, 0.5919, 0.0456]], "relaxed_in": "r²SCAN", "starting_structure": "a calculated one from the Materials Project"}, "ground_state": {"method": "r²SCAN", "program": "our DFT code", "energy_above_hull_meV_per_atom": 0, "magnetic_order": "none"}, "notes_on_the_results": {"notes": ["Charges from +2 to −2 were calculated, in a supercell of 48 atoms whose images lie 10.2 Å apart. There, at one mean-value k-point, away from Γ, VASP relaxed 15 defect structures with PBEsol, and then, with r²SCAN, the best at each charge that the defect held. A relaxation stops, often at its first step in the second functional, once it is predicted to gain under 4 meV more in the first or 8 meV in the second, and that gain is counted. One that runs out of steps may have up to 50 meV left. The size correction (after Kumagai and Oba) uses a static permittivity of 12.4 to 14.7 by axis. Of three sites it is on the one that is lowest at a charge of 0, by 0.06 and 0.30 eV in PBEsol. Its other charges were started only there, and on another site its levels may differ.", "The defect is neutral at every Fermi level, with no level found in the gap. No positive state was found to be stable in the gap. No negative state was found to be stable in the gap.", "Counting from the valence-band top, the study from r²SCAN's energies, in the same gap, has no level in the gap.", "At a charge of 0, it has 2 P at 2.32 Å, where P had 2 P at 2.20 Å.", "The remaining notes are on the crystal's structure and ground state.", "In r²SCAN, a gap as narrow as this crystal's is often half the real one, or less."]}, "run_times": {"this_property": ["Our DFT code, r²SCAN single point (12 atoms, 40 k-points): 6 s on 4 vCPUs (AMD EPYC).", "Our DFT code, HSE06 single point with band energies (12 atoms, 72 k-points, bands at 2 k-points): 1.7 min on 16 vCPUs (AMD EPYC).", "Our DFT code, r²SCAN single point with band energies (12 atoms, 90 k-points, bands at 4 k-points): 12 s on 4 vCPUs (AMD EPYC).", "Our DFT code, r²SCAN DFPT Γ-point phonons, permittivity and Born charges with their ground state (12 atoms, 108 k-points, further k-points of its own for the field's response): 1.8 min on 16 vCPUs (AMD EPYC).", "pydefect, finite-size charge corrections, 13 runs: 2 to 3 s each on 4 vCPUs (AMD EPYC), summing to 27 s.", "Its runs, timed or not, include those on the perfect crystal, and the semilocal search for the defect's structures."]}}